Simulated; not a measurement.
{"formula": "Pb2YbSbO6", "space_group": "C2/m", "property": "relaxed structure and formation energy", "method": {"name": "r²SCAN", "program": "dft", "known_error": "On oxides and halides in our tests, it missed measured formation enthalpies by 0.07 eV per atom and volumes by 1% on average. Its competing phases and elements may have used any of our builds. Put on one zero, their energies agreed within 0.13 meV per atom in nine of ten, but about one magnetic run in fifty ended in another state."}, "notes": ["The values with spin–orbit coupling rest on a further run, with no atom moved and the spins started along c. All the others leave it out. In our tests on four compounds of Pb, formation energies lay 0.12 eV per atom below measured enthalpies on average without the coupling, and 0.03 below with it.", "The hull is built from a list of measured and predicted phases of these elements, in the same method. Most of those were relaxed by a learned potential and then loosely by DFT, which in a few left the potential's cell as it was.", "Without spin–orbit coupling, which lowers free atoms of Tl, Pb, Bi and Po, the cohesive energy is too high.", "A label such as O1 counts that element's sites, in the structure's order.", "The formation energy is relative to fcc Pb, fcc Yb, rhombohedral Sb and O₂ molecules.", "r²SCAN binds trivalent Yb too weakly, by about 0.6 eV for each Yb atom beyond its usual error, and divalent YbCl₂ by 0.4, in our tests against measurement. It also puts Yb's filled 4f levels too high, which narrows the gap of a compound of divalent Yb or closes it.", "Beside the open 4f shell of trivalent Ce, Eu or Yb, the gap in r²SCAN usually opens at the 4f levels, and was 4 to 8 times too narrow in our tests on five oxides.", "With spin–orbit coupling a gap in r²SCAN is usually too narrow, so it needn't be nearer the real one than the gap without.", "r²SCAN can choose the wrong magnetic order, or give one to a crystal that really has none."], "caution": "Some of these results are doubtful; see the notes after them.", "structure": {"cell": {"a": 9.981, "b": 5.833, "c": 5.9, "beta": 124.92}, "sites": [["Pb", "4i", 0.2461, 0, 0.7254], ["Yb", "2a", 0, 0, 0], ["Sb", "2d", 0, 0.5, 0.5], ["O", "4i", 0.2645, 0, 0.1955], ["O", "8j", 0.0451, 0.2597, 0.3107]], "relaxed_in": "r²SCAN", "before_relaxation": {"source": "a guess, made by putting other elements into another crystal's structure, and relaxing or resizing it with learned potentials", "space_group": "C2/m", "cell": {"a": 10.022, "b": 5.83, "c": 5.884, "beta": 125.16}, "sites": [["Pb", "4i", 0.2471, 0, 0.7301], ["Yb", "2a", 0, 0, 0], ["Sb", "2d", 0, 0.5, 0.5], ["O", "4i", 0.2644, 0, 0.1923], ["O", "8j", 0.0441, 0.2599, 0.3095]]}}, "values": {"formation_energy_eV_per_atom": -1.953, "energy_above_hull_meV_per_atom": 19, "cohesive_energy_eV_per_atom": 4.68, "band_gap_eV": 0.8, "gap_is_direct": false, "least_direct_gap_eV": 0.86, "density_g_per_cm3": 9.49, "volume_Å3_per_atom": 14.08, "magnetic_order": "ferromagnetic", "kind_of_order_is_decided_in_this_method": false, "net_moment_μB_per_formula_unit": 1.0, "formation_energy_with_spin_orbit_eV_per_atom": -1.894, "band_gap_with_spin_orbit_eV": 0.67, "dimensions_of_bonding": 3, "is_polar": false, "nearest_neighbours_Å": {"Sb–O": 1.98, "Yb–O": 2.19, "Pb–O": 2.59}, "neighbours": {"Pb": "7 O at 2.59 to 2.96 Å [3 more O at 3.17 to 3.23 Å]", "Yb": "6 O (2 at 2.19 and 4 at 2.22 Å) [YbO₆ octahedron, angles 86 to 94°]", "Sb": "6 O (2 at 1.98 and 4 at 2.00 Å) [SbO₆ octahedron]", "O1": "1 Sb at 1.98 Å, 1 Yb at 2.19 Å and 3 Pb (1 at 2.67 and 2 at 2.96 Å)", "O2": "1 Sb at 2.00 Å, 1 Yb at 2.22 Å and 2 Pb at 2.59 and 2.62 Å"}, "shortest_distances_of_other_pairs_Å": {"Pb–Sb": 3.47, "Pb–Yb": 3.51, "Pb–Pb": 3.98}, "lowest_mixture_of_other_formulas": [{"formula": "Pb14Sb10O39", "space_group": "Amm2", "share_of_atoms": 0.42, "formation_energy_eV_per_atom": -1.483, "structure_is_by_analogy": true}, {"formula": "Yb3SbO7", "space_group": "Cmcm", "share_of_atoms": 0.367, "formation_energy_eV_per_atom": -2.952, "structure_is_by_analogy": true}, {"formula": "PbO", "space_group": "P4/nmm", "share_of_atoms": 0.213, "formation_energy_eV_per_atom": -1.248, "structure_is_from": "the Materials Project"}], "energy_above_that_mixture_meV_per_atom": 19}, "notes_on_the_results": {"notes": ["DFT reaches this structure both by itself and after a learned potential has taken the relaxation's first steps. No distortion of lower symmetry was looked for, except any that an order of spins or orbitals brings, so the crystal may be unstable against one.", "The lowest orders that were compared lie within 1 meV per magnetic atom of each other, so in this method the crystal would order only below about 10 K, if at all, unless other pairs of spins couple more strongly.", "Through its 7 O, Pb shares edges with 4 Pb, 3 Yb and 3 Sb, and corners with 2 Pb, 1 Yb and 1 Sb. Through its 6 O, Yb shares edges with 6 Pb, and corners with 2 Pb and 6 Sb. Through its 6 O, Sb shares edges with 6 Pb, and corners with 2 Pb and 6 Yb.", "Another structure of this formula, one built by analogy with a form of Pb₂TmSbO₆, in space group C2/c, lies 6 meV per atom below the crystal. That structure has a formation energy of −1.959 eV per atom and 14.2 Å³ per atom, and is listed with 20 atoms in its primitive cell. On its own mesh of k-points, that structure's gap is 0.7 eV in r²SCAN (a full calculation may find another magnetic order, and a gap that differs by about 1 eV).", "The relaxed crystal is itself among the listed phases, one built by analogy with a form of Pb₂TmSbO₆.", "The magnetic order is undecided, since the lowest states are too close to rank with confidence.", "The gap depends on the order: in r²SCAN and on the same k-points, another state, with opposed spins and no net moment, has a gap that is 0.06 eV wider.", "The band gap is indirect, from a point near k = (0.18, 0.18, 0.2) to a point near k = (0.83, 0, −0.61). Both edges of the gap belong to the minority spin. The least direct gap within one spin lies at the zone-boundary point k = (0.5, 0.5, −0.5). Here k is in the reciprocal axes of the conventional cell.", "Spin–orbit coupling changes the gap by at most a third, and on average narrows the direct gaps by under a third of the least one, so the bands are taken not to be inverted by it."]}, "run_times": {"relaxation_and_ground_state": ["The learned potential PET-MAD, first guess at the structure, which DFT may not use (10 atoms): 10 s on 4 vCPUs (Intel Xeon).", "r²SCAN single point, 6 runs (10 atoms): from 13 s (5×5×5 k-mesh, light settings) to 32 s (4×4×4 k-mesh, spin-polarised) on 4 vCPUs, summing to 2.1 min.", "r²SCAN single point, 13 runs (spin-polarised): from 7 s (20 atoms, 64 k-points, light settings) to 31 s (20 atoms, 150 k-points) on 16 vCPUs (AMD EPYC), summing to 3.1 min.", "r²SCAN relaxation, 2 runs (10 atoms, spin-polarised): 11 s (5×5×5 k-mesh, 6 steps) and 15 s (4×4×4 k-mesh, 4 steps) on 16 vCPUs.", "r²SCAN single point with band energies, 2 runs (10 atoms, 300 k-points, spin-polarised): 12 s (bands at 70 k-points) and 24 s (bands at 241 k-points) on 16 vCPUs (AMD EPYC).", "r²SCAN single point with band energies (10 atoms, 96 k-points, bands at 18 k-points, spin-polarised): 19 s on 4 vCPUs (AMD EPYC).", "r²SCAN+SOC single point with band energies, 2 runs (10 atoms, 96 k-points): 16 s (bands at 18 k-points) and 21 s (with a search for the band edges over many further k-points) on 16 vCPUs (AMD EPYC).", "Together these used 86 vCPU-minutes."]}}